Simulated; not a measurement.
{"formula": "Y2Sc4Ni3C3", "space_group": "C2/c", "property": "relaxed structure and formation energy", "method": {"name": "r²SCAN", "program": "dft", "known_error": "On alloys and other crystals with few anions or none in our tests, it missed measured formation enthalpies by 0.05 eV per atom and volumes by 1.5% on average. Its competing phases and elements may have used any of our builds. Put on one zero, their energies agreed within 0.13 meV per atom in nine of ten, but about one magnetic run in fifty ended in another state."}, "notes": ["A learned potential took the relaxation's first steps, and DFT finished it. No distortion of lower symmetry was looked for, except any that an order of spins or orbitals brings, so the crystal may be unstable against one.", "The hull is built from a list of measured and predicted phases of these elements, in the same method. Most of those were relaxed by a learned potential and then loosely by DFT, which in a few left the potential's cell as it was.", "In our tests the cohesive energies of 22 transition metals missed by 0.4 eV per atom on average, and a compound carries its elements' errors in proportion.", "The states at the Fermi level are averaged over about 0.1 eV.", "A label such as Sc1 counts that element's sites, in the structure's order.", "Our list of phases has no other structure of this formula, so none was compared."], "structure": {"cell": {"a": 10.068, "b": 5.813, "c": 13.448, "beta": 105.17}, "sites": [["Y", "8f", 0.0413, 0.0817, 0.8836], ["Sc", "8f", 0.1148, 0.412, 0.0908], ["Sc", "8f", 0.22, 0.4194, 0.4092], ["Ni", "4e", 0, 0.4107, 0.25], ["Ni", "8f", 0.2497, 0.1655, 0.2503], ["C", "4c", 0.25, 0.25, 0], ["C", "8f", 0.0851, 0.2542, 0.5007]], "relaxed_in": "r²SCAN", "before_relaxation": {"source": "a calculated one from the Open Quantum Materials Database", "space_group": "C2/c", "cell": {"a": 10.081, "b": 5.819, "c": 13.609, "beta": 104.93}, "sites": [["Y", "8f", 0.0418, 0.0818, 0.8841], ["Sc", "8f", 0.1143, 0.4121, 0.0898], ["Sc", "8f", 0.2206, 0.4193, 0.4103], ["Ni", "4e", 0, 0.4123, 0.25], ["Ni", "8f", 0.2497, 0.1654, 0.2503], ["C", "4c", 0.25, 0.25, 0], ["C", "8f", 0.0849, 0.2539, 0.5006]]}}, "values": {"formation_energy_eV_per_atom": -0.436, "energy_above_hull_meV_per_atom": 98, "cohesive_energy_eV_per_atom": 5.53, "band_gap_eV": 0.0, "states_at_fermi_level_per_eV_per_atom": 0.17, "unenhanced_sommerfeld_coefficient_mJ_per_K2_per_mol_of_atoms": 0.4, "density_g_per_cm3": 4.98, "volume_Å3_per_atom": 15.83, "magnetic_order": "none", "dimensions_of_bonding": 3, "is_polar": false, "nearest_neighbours_Å": {"Sc–C": 2.25, "Y–C": 2.47, "Sc–Ni": 2.64}, "neighbours": {"Y": "3 C at 2.47 Å, 8 Sc at 3.30 to 3.40 Å, 6 Ni at 3.34 to 3.44 Å and 2 Y at 3.47 and 3.57 Å", "Sc1 and Sc2": "3 C at 2.25 to 2.27 Å, 3 Ni at 2.64 to 2.69 Å, 5 Sc at 3.06 to 3.39 Å and 4 Y at 3.30 to 3.40 Å", "Ni1 and Ni2": "4 Sc at 2.64 to 2.69 Å, 4 Ni at 2.89 to 2.92 Å and 4 Y at 3.34 to 3.44 Å", "C1 and C2": "4 Sc at 2.25 to 2.27 Å and 2 Y at 2.47 Å [CSc₄Y₂ octahedron, angles 85 to 97°]"}, "lowest_mixture_of_other_formulas": [{"formula": "Sc4C3", "space_group": "I-43d", "share_of_atoms": 0.51, "formation_energy_eV_per_atom": -0.641, "structure_is_from": "the Materials Project"}, {"formula": "YNi", "space_group": "Pnma", "share_of_atoms": 0.271, "formation_energy_eV_per_atom": -0.374, "structure_is_from": "the Materials Project"}, {"formula": "ScNi2", "space_group": "Fd-3m", "share_of_atoms": 0.125, "formation_energy_eV_per_atom": -0.488, "structure_is_from": "the Materials Project"}, {"formula": "YNiC", "space_group": "P4_2/mmc", "share_of_atoms": 0.094, "formation_energy_eV_per_atom": -0.474, "structure_is_by_analogy": true}], "energy_above_that_mixture_meV_per_atom": 98}, "notes_on_the_results": {"notes": ["Through its 3 C, Y shares edges with 1 Y and 2 Sc, and corners with 1 Y (Y–C–Y 180°) and 8 Sc. Through its 3 C, each Sc shares edges with 1 Y and 2 Sc, and corners with 4 Y and 5 Sc (Sc–C–Sc 94 to 180°). That count leaves out Ni.", "The formation energy is relative to hcp Y (ferromagnetic in r²SCAN, unlike the real metal; the moments lower that metal by about 40 meV per Y atom), hcp Sc (ferromagnetic in r²SCAN, unlike the real metal; the moments lower that metal by about 40 meV per Sc atom), ferromagnetic fcc Ni and graphite.", "No lower state came from starting with parallel spins."]}, "run_times": {"relaxation_and_ground_state": ["The learned potential PET-OMat, first guess at the structure, which DFT may not use (24 atoms): 6 s on 4 vCPUs (AMD EPYC).", "r²SCAN single point, 5 runs (24 atoms): from 10 s (30 k-points, spin-polarised) to 47 s (100 k-points, spin-polarised, light settings) on 16 vCPUs, summing to 2.1 min.", "r²SCAN relaxation (24 atoms, 120 k-points, 6 steps): 93 s on 16 vCPUs (Intel Xeon).", "r²SCAN single point with band energies (24 atoms, 144 k-points, bands at 164 k-points): 20 s on 16 vCPUs (AMD EPYC).", "Together these used 64 vCPU-minutes."]}}